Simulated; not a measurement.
{"formula": "La4NiBr5", "space_group": "Immm", "property": "relaxed structure and formation energy", "method": {"name": "r²SCAN+rVV10", "program": "dft"}, "notes": ["A learned potential took the relaxation's first steps, and DFT finished it. No distortion of lower symmetry was looked for, except any that an order of spins or orbitals brings, so the crystal may be unstable against one.", "The hull is built from a list of measured and predicted phases of these elements, in the same method. Most of those were relaxed by a learned potential and then loosely by DFT, which in a few left the potential's cell as it was.", "In our tests the cohesive energies of 22 transition metals missed by 0.4 eV per atom on average, and a compound carries its elements' errors in proportion.", "The states at the Fermi level are averaged over about 0.1 eV.", "A label such as La1 counts that element's sites, in the structure's order.", "Without a U, r²SCAN+rVV10 can turn an insulating oxide or halide with moments into a metal.", "r²SCAN+rVV10 can give a metal moments that are too large, or that the real one lacks, and can choose the wrong order."], "caution": "Some of these results are doubtful; see the notes after them.", "structure": {"cell": {"a": 3.927, "b": 8.628, "c": 17.833}, "sites": [["La", "4g", 0, 0.2856, 0], ["La", "4i", 0, 0, 0.3227], ["Ni", "2c", 0.5, 0.5, 0], ["Br", "2b", 0, 0.5, 0.5], ["Br", "8l", 0, 0.2164, 0.1678]], "relaxed_in": "r²SCAN+rVV10", "before_relaxation": {"source": "a calculated one from the Alexandria database", "space_group": "C2/m", "cell": {"a": 19.287, "b": 4.105, "c": 8.872, "beta": 104.59}, "sites": [["La", "4i", 0.1552, 0, 0.0945], ["La", "4i", 0.4988, 0, 0.216], ["Ni", "2a", 0, 0, 0], ["Br", "2c", 0, 0, 0.5], ["Br", "4i", 0.3277, 0, 0.1609], ["Br", "4i", 0.335, 0, 0.6464]]}}, "values": {"formation_energy_eV_per_atom": -1.641, "energy_above_hull_meV_per_atom": 17, "cohesive_energy_eV_per_atom": 4.56, "band_gap_eV": 0.0, "states_at_fermi_level_per_eV_per_atom": 0.31, "unenhanced_sommerfeld_coefficient_mJ_per_K2_per_mol_of_atoms": 0.72, "density_g_per_cm3": 5.57, "volume_Å3_per_atom": 30.21, "magnetic_order": "ferromagnetic", "kind_of_order_is_decided_in_this_method": false, "net_moment_μB_per_formula_unit": 1.45, "dimensions_of_bonding": 3, "is_polar": false, "nearest_neighbours_Å": {"La–Ni": 2.7, "La–Br": 3.05}, "neighbours": {"La1": "2 Ni at 2.70 Å (93° apart) and 4 Br (2 at 3.05 and 2 at 3.15 Å)", "La2": "6 Br (4 at 3.14 and 2 at 3.33 Å), 1 Ni at 3.16 Å and 2 La at 3.93 Å", "Ni": "6 La (4 at 2.70 and 2 at 3.16 Å) [octahedron, uneven bonds, angles 87 to 93°]", "Br1": "4 La at 3.15 Å", "Br2": "4 La (1 at 3.05, 2 at 3.14 and 1 at 3.33 Å)"}, "shortest_distances_of_other_pairs_Å": {"La–La": 3.7, "Ni–Ni": 3.93}, "lowest_mixture_of_other_formulas": [{"formula": "La3NiBr3", "space_group": "I4_122", "share_of_atoms": 0.7, "formation_energy_eV_per_atom": -1.477, "structure_is_from": "the Materials Project"}, {"formula": "La2Br5", "space_group": "P2_1/m", "share_of_atoms": 0.233, "formation_energy_eV_per_atom": -2.213, "structure_is_from": "the Materials Project"}, {"formula": "LaBr", "space_group": "P6_3/mmc", "share_of_atoms": 0.067, "formation_energy_eV_per_atom": -1.605, "structure_is_by_analogy": true}], "energy_above_that_mixture_meV_per_atom": 17}, "notes_on_the_results": {"notes": ["Another state ties with parallel spins, which are shown by convention.", "The crystal's relaxation moved far from the starting structure.", "The crystal's relaxation began in space group C2/m with 10 atoms in the primitive cell, and ended within 0.03 Å of the higher symmetry of space group Immm.", "Through its 4 Br, La1 shares an edge with 1 La, and corners with 10 La (La–Br–La 77 to 180°). Through its 6 Br, La2 shares edges with 6 La, and corners with 6 La (La–Br–La 84 to 157°). That count leaves out Ni.", "The formation energy is relative to double hcp La, ferromagnetic fcc Ni and solid Br₂.", "Another structure of this formula, one from Alexandria in space group C2/m, lies 11 meV per atom above the crystal.", "The magnetic order is undecided, since the lowest states are too close to rank with confidence."], "on_the_method": {"known_error": "On compounds with a large volume per atom in our tests, it missed measured formation enthalpies by 0.06 eV per atom and volumes by 1.7% on average. Its competing phases and elements may have used any of our builds. Put on one zero, their energies agreed within 0.13 meV per atom in nine of ten, but about one magnetic run in fifty ended in another state."}}, "run_times": {"relaxation_and_ground_state": ["The learned potential PET-OMat, first guess at the structure, which DFT may not use (10 atoms): 12 s on 4 vCPUs (AMD EPYC).", "r²SCAN+rVV10 single point, 2 runs (10 atoms): 26 s (64 k-points, light settings) and 60 s (36 k-points, spin-polarised) on 4 vCPUs (Intel Xeon).", "r²SCAN+rVV10 single point, 25 runs (spin-polarised, light settings): from 10 s (10 atoms, 64 k-points) to 1.8 min (40 atoms, 40 k-points) on 16 vCPUs (Intel Xeon), summing to 14 min.", "r²SCAN+rVV10 relaxation, 11 runs: from 13 s (10 atoms, 160 k-points, 4 steps) to 2.5 min (10 atoms, 135 k-points, spin-polarised, 15 steps) on 16 vCPUs, summing to 14 min.", "r²SCAN+rVV10 single point with band energies (10 atoms, 320 k-points, bands at 232 k-points, spin-polarised): 86 s on 16 vCPUs (Intel Xeon).", "Together these used 8.0 vCPU-hours."]}}